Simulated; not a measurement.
{"step": "WHCl4* + H* → WCl4* + H2*", "face": "W(110)", "about": "Part of a network of reactions for the thermal atomic layer deposition of W on itself. The slab was cut from the crystal at rev-vdW-DF2's lattice (a = 3.172 Å), and is 6.7 Å thick, with its lowest 50% of atoms held. In rev-vdW-DF2's tests of this slab with Cl, CO and an adatom, a finer k-mesh than the energies' moved an energy of adsorption by up to 0.04 eV (2.1%), a wider cell (where the site was the same) by 0.010 eV (0.5%), and more held layers by 0.02 eV (0.8%), where the percentages are of those energies' mean size.", "method": "Plane-wave PAW DFT in our DFT code. rev-vdW-DF2 made the structures and vibrations, from starts that learned potentials proposed, and r²SCAN+rVV10, optB88-vdW and RPBE are single points on those structures. optB88-vdW is close kin to rev-vdW-DF2, so their agreement shows little, and RPBE has no dispersion, so it binds large fragments too weakly. A star marks what is adsorbed. Each fragment is alone in its cell on a clean face, where a film that grows is crowded and rough. Energies are electronic, with no zero-point energy unless they say so. The slab is W64, with its lowest 32 atoms held, in a cell of 1.14 nm² by 25 Å, with a dipole correction. Its k-mesh is 3×3 for structures and 3×3 for energies, which are extrapolated from a Gaussian smearing of 0.2 eV. Each energy had a search for lower electronic states. rev-vdW-DF2's also tested for a magnet, and the other methods have spin only where it found one. Wavenumbers are with the slab held still, so by the reduced mass the stretch of a bond to one of its atoms is too low, by up to about half where that atom is much the lighter. Reactants and products are each at their lowest found, and apart, from runs that aren't among those timed here. For a metal complex that any cycle doses, a whole silane, H2, O2, O3 and N2O, that is only among the forms in which it lands from the gas. Atoms count as bonded within 1.22 times the sum of their covalent radii plus 0.1 Å, and hollows of different stacking aren't told apart.", "search": "The learned potential PET-MAD began 36 scans and 80 guesses with the bonds half made, and refined the lowest, which it also tried at 24 other places. Another learned potential climbed from 32 copies of the lowest tops. DFT tried 1 of the lowest paths, and a lower one may exist. Moves between sites and conformers are taken to be faster than the step. One calculator jumped between all these structures, which is the likely cause of any warning on its trajectory's energy.", "known_errors": ["Against 15 barriers of small molecules on Ru, Rh, Ir and NiAl, derived from measurements (three are those of functionals that match molecular beams, one of them RPBE), the mean absolute error was 0.41 eV (46% of the mean size) in rev-vdW-DF2, 0.50 (55%) in r²SCAN+rVV10, 0.35 (39%) in optB88-vdW and 0.16 (18%) in RPBE. On average rev-vdW-DF2 put the 7 from the gas 0.56 eV (77%) too low, the 5 splittings on the surface 0.29 eV (31%) too low and the 3 recombinations 0.28 eV (22%) too high. In rev-vdW-DF2, 29 differences between them of over 0.2 eV (0.87 on average) were 58% off, and 86% had the right sign. So rev-vdW-DF2 missed our pass mark (0.2 eV and 25%, with differences under 50% off and 85% right in sign). RPBE met it. Trends between faces are barely tested. No measured case had a halogen, a precursor or a large ligand, or was on Mo or a silicide.", "In all 26 whole reactions that were checked against tabulated enthalpies (of metal halides, carbonyls and RuO₄), all four methods put the way from the gaseous precursor to the film too far uphill, by a mean 1.6 to 1.9 eV a molecule (47% to 57% of the mean size). Their spread doesn't show this error, and how it's shared among the steps is unknown.", "A random 162 steps were searched again on PET-MAD alone, about three times as hard and from another seed. In rev-vdW-DF2 its top was over 0.1 eV lower (about 14% of a typical barrier) in 24, and that much higher in 11. Only 10 of the lower ones were converged saddles that lead to the products, and those were at most 0.5 eV lower.", "As a test of the program alone, VASP made r²SCAN+rVV10 single points on the same structures for 1099 steps of smaller fragments without spin. Its barriers differed from our DFT code's by a mean 0.004 eV (0.6% of their mean size), and by at most 0.03."], "outcome": "On the lowest proposed path DFT couldn't converge this step's saddle, so the barrier is only an estimate, which may be too high or too low. The top is no stationary point: DFT relaxed it with its reacting coordinates held where PET-MAD's path was highest, and with springs on any other bond within the adsorbate that was about to part. ", "reaction_energy_eV": {"rev-vdW-DF2": 0.71, "r²SCAN+rVV10": 0.77, "optB88-vdW": 0.73, "RPBE": 0.94, "range": "0.23 eV, 29% of their mean size (0.06 eV without RPBE)", "signs": "agree"}, "in_rev-vdW-DF2": {"apart": {"WHCl4*": "W to 4 W; Cl to 1 W (×3); H to 1 W", "H*": "H to 3 W", "WCl4*": "W to 4 W; Cl to 1 W (×3); Cl to 2 W", "H2*": "H to 1 W (×2)"}, "at_the_top": {"bonds_to_the_slab_Å": {"W1–W(s)": [2.54, 2.6, 3.13], "Cl3–W(s)": [2.54, 2.74, 2.96], "Cl4–W(s)": [2.52], "Cl5–W(s)": [2.6, 2.66], "H6–W(s)": [1.78], "H7–W(s)": [1.82]}, "own_bonds_Å": {"W1–Cl2": 2.32, "W1–Cl3": 2.54, "W1–Cl4": 2.38, "W1–Cl5": 2.6}, "bader_charge_e": -1.5, "bader_charges_e": {"W1": 1.06, "Cl2": -0.54, "Cl3": -0.57, "Cl4": -0.54, "Cl5": -0.56, "H6": -0.17, "H7": -0.18}, "work_function_eV": {"clean": 5.02, "with_it": 5.12}, "d_band_centre_of_the_bonded_atoms_when_clean_eV": 0.0, "largest_move_of_a_slab_atom_Å": 0.1, "wavenumbers_cm-1": "694i 34 44 66 80 101 112 122 138 158 168 193 198 227 236 274 297 342 553 1676 1809"}}, "run_times": ["a search for a fragment's poses with the learned potential PET-MAD (70 atoms): 679 s on 16 vCPUs (Intel Xeon).", "a search for a step's saddles with the learned potential PET-MAD (71 atoms): 2,071 s on 16 vCPUs (AMD EPYC).", "rev-vdW-DF2 search for a saddle and its ends in our DFT code, with the learned potential PET-MAD choosing the steps (71 atoms): 8,656 s on 16 vCPUs (Intel Xeon).", "rev-vdW-DF2 relaxation of a slab in our DFT code (64 atoms): 78 s on 16 vCPUs (Intel Xeon).", "rev-vdW-DF2 single point on a slab in our DFT code, with a search for lower electronic states, 3 runs (64 to 71 atoms): 122 to 322 s each on 16 vCPUs (AMD EPYC, Intel Xeon).", "r²SCAN+rVV10 single point on a slab in our DFT code, with a search for lower electronic states, 2 runs (64 to 71 atoms): 151 to 311 s each on 16 vCPUs (AMD EPYC, Intel Xeon).", "optB88-vdW single point on a slab in our DFT code, with a search for lower electronic states, 2 runs (64 to 71 atoms): 45 to 273 s each on 16 vCPUs (AMD EPYC, Intel Xeon).", "RPBE single point on a slab in our DFT code, with a search for lower electronic states, 2 runs (64 to 71 atoms): 29 to 64 s each on 16 vCPUs (AMD EPYC, Intel Xeon).", "searches for saddles and their ends with a learned potential, and not DFT (71 atoms): 19 s on one shared H100.", "rev-vdW-DF2 force constants of an adsorbate by finite differences in our DFT code, 2 runs (71 atoms): 769 to 968 s each on 16 vCPUs (AMD EPYC, Intel Xeon)."]}